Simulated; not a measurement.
{"formula": "Ba3NiSb2O9", "space_group": "P6_3/mmc", "property": "shifts of the vibrations at Γ with pressure", "method": {"name": "harmonic modes at Γ, from force constants by displacements in r²SCAN+U, in cells with 2% less and more volume, with the shape and atoms relaxed, in the same magnetic order", "program": "The DFT code, with our own scripts for the modes and their slopes", "known_error": "We haven't tested a magnet's slopes against measurement, but in 14 insulators without moments, half of 62 measured slopes, all under 10 cm⁻¹ per GPa, were met within 0.4."}, "notes": ["A Grüneisen parameter is −d ln ν/d ln V, and a slope is that times the frequency over the bulk modulus, both at zero pressure and 0 K.", "Under 50 cm⁻¹ neither a Grüneisen parameter nor a slope counts as a value, since a small error in the forces can change them much.", "In our tests, two codes' Grüneisen parameters differed by up to 0.15 for lines above 170 cm⁻¹, and mostly by up to 0.4 for those from 90 to 150, and none under 90 was compared. For a line near 90 cm⁻¹ that pressure softens fast, they were −5.9 and −4.4.", "Polar modes are taken at their transverse frequencies.", "The magnetic order lowers the symmetry, and so splits some lines. Their means are given.", "The values leave out spin–orbit coupling.", "The remaining notes are on the crystal's structure and ground state.", "In our tests on oxides of divalent Mn or Ni, the gap in r²SCAN with a U was mostly too narrow, by up to 1.8 eV.", "r²SCAN+U can choose the wrong magnetic order, or give one to a crystal that really has none."], "caution": "The crystal's structure or ground state is in some doubt; see the notes after the results.", "structure": {"cell": {"a": 5.85, "c": 14.449}, "sites": [["Ba", "2b", 0, 0, 0.25], ["Ba", "4f", "1/3", "2/3", 0.0876], ["Ni", "2a", 0, 0, 0], ["Sb", "4f", "1/3", "2/3", 0.6513], ["O", "6h", 0.5183, 0.0366, 0.25], ["O", "12k", 0.1689, 0.3378, 0.5838]], "relaxed_in": "r²SCAN+U (U = 2.4 eV on Ni)", "starting_structure": "a calculated one from the Materials Project"}, "values": {"highest_mode_slope_cm-1_per_GPa": 7.8, "highest_mode_gruneisen_parameter": 1.19, "least_gruneisen_parameter_of_modes_from_50_cm-1": 0.4, "modes": [{"frequency_cm-1": 48, "symmetry": "E1g", "allowed_in": "Raman", "gruneisen_parameter": null, "slope_cm-1_per_GPa": null, "kinetic_energy_and_motion": "O 59%, Sb 21%, Ba 20%"}, {"frequency_cm-1": 53, "symmetry": "E2g", "allowed_in": "Raman", "gruneisen_parameter": 2.3, "slope_cm-1_per_GPa": 1.0, "kinetic_energy_and_motion": "Ba 55%, Sb 27%, O 19%"}, {"frequency_cm-1": 55, "symmetry": "E2u", "allowed_in": "neither Raman nor infrared", "gruneisen_parameter": 2.5, "slope_cm-1_per_GPa": 1.2, "kinetic_energy_and_motion": "Ba 50%, Sb 21%, O 18%"}, {"frequency_cm-1": 65, "symmetry": "A2g", "allowed_in": "neither Raman nor infrared", "gruneisen_parameter": 6.2, "slope_cm-1_per_GPa": 3.4, "kinetic_energy_and_motion": "O 100%"}, {"frequency_cm-1": 84, "symmetry": "B1g", "allowed_in": "neither Raman nor infrared", "gruneisen_parameter": 2.4, "slope_cm-1_per_GPa": 1.7, "kinetic_energy_and_motion": "Ba 93%"}, {"frequency_cm-1": 94, "symmetry": "A1g", "allowed_in": "Raman", "gruneisen_parameter": 2.3, "slope_cm-1_per_GPa": 1.8, "kinetic_energy_and_motion": "Ba 98%"}, {"frequency_cm-1": 94, "symmetry": "A2u", "allowed_in": "infrared", "gruneisen_parameter": 2.5, "slope_cm-1_per_GPa": 2.1, "kinetic_energy_and_motion": "Ba 96%"}, {"frequency_cm-1": 95, "symmetry": "B1g", "allowed_in": "neither Raman nor infrared", "gruneisen_parameter": 2.0, "slope_cm-1_per_GPa": 1.7, "kinetic_energy_and_motion": "Ba 95%"}, {"frequency_cm-1": 100, "symmetry": "A2u", "allowed_in": "infrared", "gruneisen_parameter": 3.3, "slope_cm-1_per_GPa": 2.8, "kinetic_energy_and_motion": "Ba 52%, Sb 25%, O 19%"}, {"frequency_cm-1": 101, "symmetry": "B2u", "allowed_in": "neither Raman nor infrared", "gruneisen_parameter": 1.9, "slope_cm-1_per_GPa": 1.6, "kinetic_energy_and_motion": "Ba 97%"}, {"frequency_cm-1": 106, "symmetry": "E1g", "allowed_in": "Raman", "gruneisen_parameter": 3.1, "slope_cm-1_per_GPa": 2.9, "kinetic_energy_and_motion": "Ba 77%, O 22%"}, {"frequency_cm-1": 107, "symmetry": "E1u", "allowed_in": "infrared", "gruneisen_parameter": 2.6, "slope_cm-1_per_GPa": 2.4, "kinetic_energy_and_motion": "Ba 95%"}, {"frequency_cm-1": 110, "symmetry": "E2g", "allowed_in": "Raman", "gruneisen_parameter": 2.5, "slope_cm-1_per_GPa": 2.4, "kinetic_energy_and_motion": "Ba 98%"}, {"frequency_cm-1": 118, "symmetry": "E2u", "allowed_in": "neither Raman nor infrared", "gruneisen_parameter": 3.3, "slope_cm-1_per_GPa": 3.3, "kinetic_energy_and_motion": "Ba 49%, O 28%, Sb 18%"}, {"frequency_cm-1": 120, "symmetry": "E2g", "allowed_in": "Raman", "gruneisen_parameter": 2.8, "slope_cm-1_per_GPa": 2.9, "kinetic_energy_and_motion": "O 51%, Ba 37%"}, {"frequency_cm-1": 121, "symmetry": "B2g", "allowed_in": "neither Raman nor infrared", "gruneisen_parameter": 1.6, "slope_cm-1_per_GPa": 1.7, "kinetic_energy_and_motion": "O 100%"}, {"frequency_cm-1": 123, "symmetry": "E1u", "allowed_in": "infrared", "gruneisen_parameter": 3.1, "slope_cm-1_per_GPa": 3.3, "kinetic_energy_and_motion": "Ba 53%, Sb 20%, O 19%"}, {"frequency_cm-1": 137, "symmetry": "B1u", "allowed_in": "neither Raman nor infrared", "gruneisen_parameter": 2.8, "slope_cm-1_per_GPa": 3.2, "kinetic_energy_and_motion": "O 100%"}, {"frequency_cm-1": 145, "symmetry": "B1g", "allowed_in": "neither Raman nor infrared", "gruneisen_parameter": 1.6, "slope_cm-1_per_GPa": 1.9, "kinetic_energy_and_motion": "Sb 72%, O 19%"}, {"frequency_cm-1": 167, "symmetry": "E2g", "allowed_in": "Raman", "gruneisen_parameter": 1.5, "slope_cm-1_per_GPa": 2.1, "kinetic_energy_and_motion": "O 66%, Sb 25%"}, {"frequency_cm-1": 179, "symmetry": "A1u", "allowed_in": "neither Raman nor infrared", "gruneisen_parameter": 1.52, "slope_cm-1_per_GPa": 2.3, "kinetic_energy_and_motion": "O 100%"}, {"frequency_cm-1": 185, "symmetry": "B2u", "allowed_in": "neither Raman nor infrared", "gruneisen_parameter": 1.89, "slope_cm-1_per_GPa": 3.0, "kinetic_energy_and_motion": "Ni 76%"}, {"frequency_cm-1": 193, "symmetry": "E1u", "allowed_in": "infrared", "gruneisen_parameter": 1.16, "slope_cm-1_per_GPa": 1.9, "kinetic_energy_and_motion": "O 96%"}, {"frequency_cm-1": 206, "symmetry": "E1g", "allowed_in": "Raman", "gruneisen_parameter": 0.94, "slope_cm-1_per_GPa": 1.7, "kinetic_energy_and_motion": "Sb 68%, O 30%"}, {"frequency_cm-1": 207, "symmetry": "E2u", "allowed_in": "neither Raman nor infrared", "gruneisen_parameter": 1.68, "slope_cm-1_per_GPa": 3.0, "kinetic_energy_and_motion": "Ni 58%, O 40%"}, {"frequency_cm-1": 213, "symmetry": "E1u", "allowed_in": "infrared", "gruneisen_parameter": 2.83, "slope_cm-1_per_GPa": 5.2, "kinetic_energy_and_motion": "Ni 84%"}, {"frequency_cm-1": 223, "symmetry": "A2u", "allowed_in": "infrared", "gruneisen_parameter": 2.48, "slope_cm-1_per_GPa": 4.7, "kinetic_energy_and_motion": "Ni 84%"}, {"frequency_cm-1": 232, "symmetry": "A2g", "allowed_in": "neither Raman nor infrared", "gruneisen_parameter": 1.66, "slope_cm-1_per_GPa": 3.3, "kinetic_energy_and_motion": "O 100%"}, {"frequency_cm-1": 233, "symmetry": "E2u", "allowed_in": "neither Raman nor infrared", "gruneisen_parameter": 1.89, "slope_cm-1_per_GPa": 3.8, "kinetic_energy_and_motion": "Sb 50%, O 26%, Ni 23%"}, {"frequency_cm-1": 239, "symmetry": "B1u", "allowed_in": "neither Raman nor infrared", "gruneisen_parameter": 1.55, "slope_cm-1_per_GPa": 3.2, "kinetic_energy_and_motion": "O 100%"}, {"frequency_cm-1": 269, "symmetry": "E2u", "allowed_in": "neither Raman nor infrared", "gruneisen_parameter": 0.78, "slope_cm-1_per_GPa": 1.8, "kinetic_energy_and_motion": "O 97%"}, {"frequency_cm-1": 277, "symmetry": "E1u", "allowed_in": "infrared", "gruneisen_parameter": 0.7, "slope_cm-1_per_GPa": 1.7, "kinetic_energy_and_motion": "O 92%"}, {"frequency_cm-1": 282, "symmetry": "A1g", "allowed_in": "Raman", "gruneisen_parameter": 0.93, "slope_cm-1_per_GPa": 2.2, "kinetic_energy_and_motion": "Sb 66%, O 33%"}, {"frequency_cm-1": 286, "symmetry": "A2u", "allowed_in": "infrared", "gruneisen_parameter": 0.4, "slope_cm-1_per_GPa": 1.0, "kinetic_energy_and_motion": "O 70%, Sb 30%"}, {"frequency_cm-1": 302, "symmetry": "B2u", "allowed_in": "neither Raman nor infrared", "gruneisen_parameter": 1.04, "slope_cm-1_per_GPa": 2.7, "kinetic_energy_and_motion": "Sb 66%, Ni 21%"}, {"frequency_cm-1": 304, "symmetry": "E1g", "allowed_in": "Raman", "gruneisen_parameter": 0.81, "slope_cm-1_per_GPa": 2.1, "kinetic_energy_and_motion": "O 99%"}, {"frequency_cm-1": 311, "symmetry": "E2g", "allowed_in": "Raman", "gruneisen_parameter": 0.68, "slope_cm-1_per_GPa": 1.8, "kinetic_energy_and_motion": "O 96%"}, {"frequency_cm-1": 356, "symmetry": "B1g", "allowed_in": "neither Raman nor infrared", "gruneisen_parameter": 0.53, "slope_cm-1_per_GPa": 1.6, "kinetic_energy_and_motion": "O 94%"}, {"frequency_cm-1": 381, "symmetry": "A1g", "allowed_in": "Raman", "gruneisen_parameter": 0.45, "slope_cm-1_per_GPa": 1.5, "kinetic_energy_and_motion": "O 73%, Sb 25%"}, {"frequency_cm-1": 386, "symmetry": "E2g", "allowed_in": "Raman", "gruneisen_parameter": 0.48, "slope_cm-1_per_GPa": 1.6, "kinetic_energy_and_motion": "O 79%, Sb 21%"}, {"frequency_cm-1": 388, "symmetry": "E1u", "allowed_in": "infrared", "gruneisen_parameter": 0.51, "slope_cm-1_per_GPa": 1.7, "kinetic_energy_and_motion": "O 77%, Sb 22%"}, {"frequency_cm-1": 395, "symmetry": "B2u", "allowed_in": "neither Raman nor infrared", "gruneisen_parameter": 0.51, "slope_cm-1_per_GPa": 1.7, "kinetic_energy_and_motion": "O 83%"}, {"frequency_cm-1": 416, "symmetry": "E1g", "allowed_in": "Raman", "gruneisen_parameter": 1.02, "slope_cm-1_per_GPa": 3.6, "kinetic_energy_and_motion": "O 99%; stretches Sb–O"}, {"frequency_cm-1": 417, "symmetry": "E2u", "allowed_in": "neither Raman nor infrared", "gruneisen_parameter": 1.01, "slope_cm-1_per_GPa": 3.6, "kinetic_energy_and_motion": "O 98%; stretches Sb–O"}, {"frequency_cm-1": 491, "symmetry": "E2g", "allowed_in": "Raman", "gruneisen_parameter": 0.54, "slope_cm-1_per_GPa": 2.3, "kinetic_energy_and_motion": "O 96%; stretches Sb–O"}, {"frequency_cm-1": 491, "symmetry": "E1u", "allowed_in": "infrared", "gruneisen_parameter": 0.53, "slope_cm-1_per_GPa": 2.3, "kinetic_energy_and_motion": "O 96%; stretches Sb–O"}, {"frequency_cm-1": 504, "symmetry": "A2u", "allowed_in": "infrared", "gruneisen_parameter": 0.86, "slope_cm-1_per_GPa": 3.7, "kinetic_energy_and_motion": "O 88%; stretches Sb–O"}, {"frequency_cm-1": 584, "symmetry": "B1g", "allowed_in": "neither Raman nor infrared", "gruneisen_parameter": 0.71, "slope_cm-1_per_GPa": 3.6, "kinetic_energy_and_motion": "O 88%; stretches Sb–O"}, {"frequency_cm-1": 615, "symmetry": "A1g", "allowed_in": "Raman", "gruneisen_parameter": 0.43, "slope_cm-1_per_GPa": 2.3, "kinetic_energy_and_motion": "O 98%; stretches Sb–O"}, {"frequency_cm-1": 615, "symmetry": "B2u", "allowed_in": "neither Raman nor infrared", "gruneisen_parameter": 0.44, "slope_cm-1_per_GPa": 2.3, "kinetic_energy_and_motion": "O 98%; stretches Sb–O"}, {"frequency_cm-1": 633, "symmetry": "E2g", "allowed_in": "Raman", "gruneisen_parameter": 1.66, "slope_cm-1_per_GPa": 9.0, "kinetic_energy_and_motion": "O 91%; stretches Sb–O"}, {"frequency_cm-1": 635, "symmetry": "E1g", "allowed_in": "Raman", "gruneisen_parameter": 1.64, "slope_cm-1_per_GPa": 9.0, "kinetic_energy_and_motion": "O 91%; stretches Sb–O"}, {"frequency_cm-1": 655, "symmetry": "E1u", "allowed_in": "infrared", "gruneisen_parameter": 1.58, "slope_cm-1_per_GPa": 8.9, "kinetic_energy_and_motion": "O 92%; stretches Sb–O"}, {"frequency_cm-1": 656, "symmetry": "E2u", "allowed_in": "neither Raman nor infrared", "gruneisen_parameter": 1.57, "slope_cm-1_per_GPa": 8.8, "kinetic_energy_and_motion": "O 92%; stretches Sb–O"}, {"frequency_cm-1": 706, "symmetry": "A2u", "allowed_in": "infrared", "gruneisen_parameter": 1.35, "slope_cm-1_per_GPa": 8.2, "kinetic_energy_and_motion": "O 98%; stretches Sb–O"}, {"frequency_cm-1": 743, "symmetry": "B2u", "allowed_in": "neither Raman nor infrared", "gruneisen_parameter": 1.25, "slope_cm-1_per_GPa": 8.0, "kinetic_energy_and_motion": "O 93%; stretches Sb–O"}, {"frequency_cm-1": 756, "symmetry": "B1g", "allowed_in": "neither Raman nor infrared", "gruneisen_parameter": 1.21, "slope_cm-1_per_GPa": 7.8, "kinetic_energy_and_motion": "O 95%; stretches Sb–O"}, {"frequency_cm-1": 761, "symmetry": "A1g", "allowed_in": "Raman", "gruneisen_parameter": 1.19, "slope_cm-1_per_GPa": 7.8, "kinetic_energy_and_motion": "O 94%; stretches Sb–O"}], "bulk_modulus_GPa": 116, "percent_change_of_axes_for_1_percent_of_volume": {"a": 0.35, "c": 0.31}}, "ground_state": {"method": "r²SCAN+U", "program": "dft", "energy_above_hull_meV_per_atom": 0, "magnetic_order": "antiferromagnetic"}, "notes_on_the_results": {"notes": ["A separate calculation of its harmonic spectrum, by frozen waves, found no imaginary mode at its own wavevectors.", "The remaining notes are on the crystal's structure and ground state.", "A non-collinear magnetic order, of which none was calculated, is likely to be lower."]}, "run_times": {"this_property": ["r²SCAN+U relaxation in a fixed cell, 6 runs (60 atoms, 48 k-points, spin-polarised): from 72 s (1 step) to 3.1 min (5 steps) on 16 vCPUs (AMD EPYC), summing to 13 min.", "r²SCAN+U finite-difference Γ-point phonons with their ground state, 3 runs (60 atoms, 12 k-points, spin-polarised): 19 to 26 min each on 16 vCPUs (AMD EPYC), summing to 68 min.", "Together these used 22 vCPU-hours."]}}